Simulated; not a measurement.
{"material": "amorphous Si₈₈La₁₂ oxide", "family": "silicate glasses and oxynitrides", "design": {"base": "Si", "second": "La", "second_percent": 12, "third": null, "third_percent": 0, "fourth": null, "fourth_percent": 0, "nitrogen": 0}, "nominal_atomic_percent": {"La": 4.08, "O": 65.99, "Si": 29.93}, "method": "One cell of this glass, which learned potentials quenched from the melt and DFT then relaxed. One cell's values scatter about the glass's. Springs kept the hot anions from pairing. So fast a quench leaves more disorder than a real glass has, and the composition may really crystallise or unmix. VASP then calculated the cells in r²SCAN+rVV10 at one k-point, without spin. A cell counts as relaxed if no force is over 0.15 eV/Å. A learned potential proposes how the ions follow a strain or a field, and directions in which it slides are pinned. That can leave one cell's modulus a fifth too high. The moduli are Voigt's averages, an upper bound. Neighbours are counted within 1.32 times the cation's usual distance to its three nearest anions, and their means are over the cations. The mean bond length averages each kind of bond's median. The formation energy is from the elements' crystals and molecules, whose runs had their own cutoff and k-meshes, with no correction. ε∞ and the Born charges are plain r²SCAN's. The spectrum is VASP's r²SCAN+U, with a U of 3 eV on La's 4f shell, in Dudarev's form. It is of independent electrons on a 2×2×2 mesh, with the empty bands raised by HSE06's shift from r²SCAN+U's levels. Tauc's line is fitted where α is 30,000 to 200,000 per cm, and no gap is given where it ends well below the cells' lowest transitions. The index is at 633 nm, from ε∞ in a finite field, with that spectrum's dispersion.", "check_against_measurements": {"summary": "Against measurements on dense films and bulk glasses of oxides and oxynitrides, this method's mean error, and its root-mean-square error in a change, were: density 1% low and 5% (45 cases); Young's modulus 18% low and 21% (29 cases); index 1% high and 3% (34 cases); dielectric constant κ 3% low and 37% (76 cases); Tauc gap 13% low and 23% (31 cases, and 1 with no value). Over amorphous materials of all sorts, they were 1% high and 2% for 50 bond lengths, and 1% high and 13% for 53 coordination numbers. No formation energy or thermal conductivity was compared. Those cases had no U on La, so the Tauc gap and the index with it haven't been compared with measurements.", "properties": {"density": {"bar": "met", "least_change_taken_as_resolved": "12%"}, "Young's modulus": {"bar": "missed, with an error in a change of 21% (23% among films), against a bar of 11% and 64% for predicting no change", "least_change_taken_as_resolved": "26%"}, "refractive index": {"bar": "missed, with an error in a change of 4.1% among films, against a bar of 3.5% and 19% for predicting no change", "least_change_taken_as_resolved": "7%"}, "dielectric constant κ": {"bar": "missed, with an error in a change of 37% (45% among films), against a bar of 15% and 90% for predicting no change", "least_change_taken_as_resolved": "45%"}, "Tauc gap": {"bar": "missed, with an error in a change of 23%, against a bar of 9% and 39% for predicting no change", "least_change_taken_as_resolved": "26%"}, "mean bond length": {"bar": "missed, with an error in a change of 2.7% among films, against a bar of 2% and 22% for predicting no change", "least_change_taken_as_resolved": "4%"}, "mean coordination number": {"bar": "missed, with an error in a change of 13% (15% among films), against a bar of 10% and 69% for predicting no change", "least_change_taken_as_resolved": "17%"}}}, "atoms_in_the_cell": {"La": 4, "O": 66, "Si": 30}, "density_g_per_cm3": 2.848, "youngs_modulus_gpa": 58.902, "mean_coordination": 4.235, "mean_bond_length_angstrom": 1.763, "formation_energy_ev_per_atom": -3.072, "static_dielectric_constant": 8.161, "refractive_index": 1.557, "tauc_gap_ev": 6.766, "bulk_modulus_gpa": 29.669, "shear_modulus_gpa": 25.191, "electronic_dielectric_constant": 2.394, "hse06_gap_between_levels_at_gamma_ev": 5.956, "failures": [], "structure_from_the_learned_potential": {"cubic_cell_side_angstrom": 11.389, "positions_angstrom": {"La": [[3.745, 9.556, 4.73], [4.81, 9.7, 0.902], [0.088, 10.95, 6.028], [4.097, 10.806, 8.58]], "O": [[0.493, 10.876, 1.876], [1.826, 3.786, 0.423], [0.473, 5.212, 7.49], [3.155, 9.034, 7.021], [2.43, 3.505, 8.049], [4.332, 2.34, 9.391], [3.178, 4.726, 3.737], [3.949, 5.185, 1.237], [0.317, 9.52, 8.652], [1.31, 7.348, 6.104], [7.631, 3.164, 7.461], [8.379, 1.459, 5.727], [1.813, 7.398, 8.661], [7.472, 7.525, 10.035], [11.004, 5.125, 11.357], [5.767, 1.588, 6.452], [8.532, 7.352, 6.054], [10.675, 7.337, 7.756], [5.914, 6.926, 8.037], [0.404, 0.585, 8.746], [9.789, 9.711, 6.574], [8.101, 3.749, 9.928], [3.495, 4.821, 10.065], [4.333, 2.81, 2.322], [3.801, 2.939, 5.565], [10.938, 2.911, 1.409], [6.002, 2.969, 11.348], [8.359, 3.178, 1.045], [8.537, 7.242, 1.057], [5.424, 9.154, 9.432], [1.709, 10.636, 4.184], [6.829, 1.491, 9.355], [2.915, 0.451, 1.981], [6.816, 3.416, 4.937], [9.39, 1.703, 8.841], [2.856, 9.342, 2.256], [8.064, 5.583, 4.2], [11.017, 10.67, 10.885], [5.662, 9.726, 3.155], [7.722, 9.427, 5.019], [11.21, 7.567, 10.375], [3.6, 6.415, 6.879], [11.132, 7.279, 1.543], [4.298, 0.876, 4.13], [4.939, 4.463, 7.913], [2.137, 2.32, 3.641], [0.014, 2.801, 10.171], [7.445, 0.211, 3.68], [0.011, 2.659, 7.458], [3.321, 0.462, 6.567], [5.818, 5.728, 5.689], [10.151, 0.087, 4.394], [9.578, 0.72, 1.142], [5.549, 10.543, 5.57], [1.892, 6.398, 0.174], [6.98, 5.396, 0.233], [2.297, 10.603, 10.042], [5.741, 4.964, 3.144], [9.686, 9.517, 1.553], [10.526, 6.03, 5.295], [7.487, 9.011, 7.764], [9.133, 2.198, 3.281], [5.064, 0.35, 10.914], [5.931, 7.814, 0.762], [9.491, 7.679, 3.509], [1.361, 3.879, 5.571]], "Si": [[10.525, 10.793, 1.035], [2.529, 7.574, 7.212], [0.276, 6.593, 0.189], [9.486, 2.244, 1.719], [0.742, 10.685, 9.717], [3.808, 3.789, 8.854], [7.132, 2.398, 6.133], [1.123, 3.797, 7.161], [4.326, 4.428, 2.598], [5.554, 1.757, 10.364], [7.185, 7.021, 0.18], [8.396, 8.938, 6.412], [8.806, 0.922, 4.242], [1.907, 10.616, 2.562], [9.683, 7.939, 1.924], [4.326, 1.377, 5.721], [5.118, 5.886, 7.139], [9.128, 6.677, 4.727], [0.277, 7.926, 8.888], [6.574, 8.185, 8.842], [10.971, 1.97, 8.869], [6.6, 10.357, 4.337], [2.599, 3.511, 4.644], [6.614, 4.948, 4.51], [7.365, 3.873, 11.373], [7.993, 2.522, 8.891], [3.436, 1.616, 2.948], [0.232, 3.638, 0.152], [11.387, 6.466, 6.581], [2.807, 5.058, 0.115]]}}, "structure_relaxed_by_dft": {"cubic_cell_side_angstrom": 11.269, "positions_angstrom": {"La": [[3.723, 8.814, 4.459], [4.539, 9.545, 0.562], [0.203, 10.763, 5.976], [4.235, 10.71, 8.125]], "O": [[0.47, 10.829, 2.065], [1.843, 3.77, 0.375], [0.359, 5.079, 7.467], [2.902, 9.068, 6.857], [2.393, 3.464, 7.887], [4.308, 2.344, 9.25], [3.064, 4.751, 3.516], [3.992, 5.176, 1.093], [0.348, 9.446, 8.597], [1.244, 7.202, 6.058], [7.573, 3.141, 7.431], [8.284, 1.387, 5.752], [1.768, 7.295, 8.607], [7.45, 7.512, 10.0], [10.877, 5.097, 11.265], [5.664, 1.556, 6.41], [8.347, 7.312, 6.032], [10.505, 7.244, 7.748], [5.97, 6.816, 7.964], [0.612, 0.6, 8.714], [9.727, 9.58, 6.585], [8.146, 3.615, 9.897], [3.439, 4.853, 9.839], [4.249, 2.775, 2.171], [3.801, 3.112, 5.404], [10.857, 2.878, 1.414], [5.967, 2.92, 11.222], [8.264, 3.195, 1.17], [8.425, 7.149, 1.163], [5.274, 8.98, 9.356], [1.884, 10.318, 4.211], [6.784, 1.417, 9.241], [2.956, 0.34, 1.988], [6.761, 3.389, 4.918], [9.353, 1.564, 8.732], [2.712, 9.088, 2.113], [7.969, 5.571, 4.092], [11.166, 10.602, 10.874], [5.5, 9.54, 3.164], [7.553, 9.456, 5.095], [11.046, 7.559, 10.35], [3.64, 6.557, 6.752], [11.031, 7.2, 1.636], [4.35, 0.98, 4.104], [4.874, 4.436, 7.719], [2.121, 2.275, 3.577], [0.012, 2.819, 10.018], [7.212, 0.244, 3.743], [0.02, 2.519, 7.284], [3.131, 0.778, 6.555], [5.743, 5.75, 5.543], [10.007, 11.224, 4.393], [9.486, 0.73, 1.092], [5.197, 10.223, 5.575], [1.881, 6.39, 0.169], [6.913, 5.342, 0.202], [2.506, 10.362, 9.885], [5.679, 4.876, 3.057], [9.607, 9.435, 1.488], [10.337, 5.95, 5.279], [7.38, 9.021, 7.772], [9.069, 2.098, 3.319], [5.004, 0.33, 10.766], [5.814, 7.731, 0.774], [9.386, 7.729, 3.565], [1.309, 3.928, 5.438]], "Si": [[10.484, 10.718, 1.067], [2.436, 7.563, 7.154], [0.264, 6.558, 0.25], [9.404, 2.221, 1.76], [0.944, 10.558, 9.647], [3.762, 3.765, 8.683], [7.056, 2.364, 6.113], [1.071, 3.721, 7.022], [4.277, 4.384, 2.451], [5.501, 1.73, 10.228], [7.102, 6.962, 0.239], [8.293, 8.904, 6.418], [8.672, 0.82, 4.264], [1.923, 10.42, 2.583], [9.584, 7.893, 1.968], [4.207, 1.528, 5.648], [5.103, 5.878, 7.024], [8.982, 6.66, 4.71], [0.235, 7.862, 8.853], [6.519, 8.1, 8.808], [10.926, 1.898, 8.754], [6.346, 10.252, 4.373], [2.536, 3.561, 4.49], [6.547, 4.894, 4.417], [7.328, 3.82, 0.022], [7.983, 2.429, 8.821], [3.441, 1.574, 2.896], [0.24, 3.612, 0.142], [11.191, 6.354, 6.573], [2.795, 5.054, 0.032]]}}, "run_times": ["melt and quench on the learned potential PET-MAD-S 1.6 (with VASP's single points, to correct its pressure), 5 runs (100 atoms): 4,384 to 6,954 s each on 4 vCPUs (AMD EPYC, Intel Xeon).", "r²SCAN+rVV10 relaxation in VASP, 6 runs (100 atoms): 268 to 1,398 s each on 16 vCPUs (AMD EPYC, Intel Xeon).", "r²SCAN response to a field in VASP, 4 runs (100 atoms): 1,085 to 1,683 s each on 16 vCPUs (AMD EPYC, Intel Xeon).", "r²SCAN+rVV10 force constants in VASP, 4 runs (100 atoms): 487 to 1,025 s each on 16 vCPUs (AMD EPYC, Intel Xeon).", "r²SCAN+rVV10 elastic constants in VASP, 6 runs (100 atoms): 761 to 1,522 s each on 16 vCPUs (AMD EPYC, Intel Xeon).", "HSE06 levels in VASP, 4 runs (100 atoms): 164 to 402 s each on 16 vCPUs (AMD EPYC).", "r²SCAN response to a field in VASP (again, by damped steps, as the Born charges had missed their sum rule) (100 atoms): 2,065 s on 16 vCPUs (AMD EPYC).", "melt and quench on the learned potential PET-MAD-S 1.6 (100 atoms): 3,205 s on 4 vCPUs (Intel Xeon).", "r²SCAN+U levels in VASP, 4 runs (100 atoms): 144 to 193 s each on 4 vCPUs (AMD EPYC, Intel Xeon).", "r²SCAN+U optical spectrum in VASP, 4 runs (100 atoms): 493 to 739 s each on 16 vCPUs (AMD EPYC, Intel Xeon)."]}